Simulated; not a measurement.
{"fragment": "NiCp(NO)", "formula": "NiC5H5NO", "covered_by": "Cl*, 6 in the cell, or 5.2 a nm²", "abbreviations": {"Cp": "cyclopentadienyl, C5H5"}, "face": "NiSi(111)", "about": "Part of a network of reactions for the thermal atomic layer deposition of NiSi on itself. The slab was cut from the crystal at rev-vdW-DF2's lattice (a = 5.156, b = 3.364, c = 5.600 Å), and is 8.2 Å thick, with its lowest 57% of atoms held and Ni and Si outermost. In rev-vdW-DF2 it had the lowest surface energy, by only 1 to 3%, of 39 endings of 9 low-index faces that aren't polar, each in its smallest cell, at chemical potentials midway between those of the film's equilibria with its two neighbouring solids. In rev-vdW-DF2's tests of this slab with Cl, CO and an adatom, a finer k-mesh than the energies' moved an energy of adsorption by up to 0.01 eV (0.8%), a wider cell (where the site was the same) by 0.009 eV (0.7%), and more held layers by 0.03 eV (2.3%), where the percentages are of those energies' mean size.", "method": "Plane-wave PAW DFT in our DFT code. rev-vdW-DF2 made the structures and vibrations, from starts that learned potentials proposed, and r²SCAN+rVV10, optB88-vdW and RPBE are single points on those structures. optB88-vdW is close kin to rev-vdW-DF2, so their agreement shows little. RPBE has no dispersion, so it binds large fragments too weakly, to the slab and to each other. A star marks what is adsorbed. Energies are electronic, with no zero-point energy unless they say so. PET-MAD ran with D3 dispersion. The slab is Ni42Si48, with its lowest 51 atoms held, in a cell of 1.16 nm² by 27.5 Å, with a dipole correction. Its k-mesh is 2×2 shifted for structures and 3×3 shifted for energies, which are extrapolated from a Gaussian smearing of 0.2 eV. Each energy had a search for lower electronic states. rev-vdW-DF2's also tested for a magnet, and the other methods have spin only where it found one. In a bond or a structure the slab's atoms are marked (s) and the layer's (l), and z is from the slab's highest atom under the layer alone. Atoms count as bonded within 1.22 times the sum of their covalent radii plus 0.1 Å, and hollows of different stacking aren't told apart. Wavenumbers are with the slab held still, so by the reduced mass the stretch of a bond to one of its atoms is too low, by up to about half where that atom is much the lighter. The layer is held still too, so the stretch of a heavy atom's bond to one of its light atoms can be several times too low. The layer's copies are spectators, and whatever the equation names is added to them. Every structure has that same count, which stay whole on the slab but are arranged anew, and its energy is taken against the layer alone, as its own search arranged it, which needn't be the lowest way. What is added can squeeze the spectators into the rest of a small cell, which can cost more than on a wide face at this coverage. Only a metal atom that is added, bare or in a complex, may bond to spectators, and not if one of its ligands is their like. Any other bond to one counts as another species, and so as another step. Whether such a layer would form, or last at a process's temperature, isn't tested here.", "the_layer_alone_in_rev-vdW-DF2": {"copies_by_their_bonds": {"Cl to 1 Si": 6}}, "known_errors": ["Against 9 binding energies of H, O and small molecules on Ru, Rh and Ir, derived from measurements, the mean absolute error was 0.33 eV (29% of the mean size) in rev-vdW-DF2, 0.49 (43%) in r²SCAN+rVV10, 0.33 (29%) in optB88-vdW and 0.29 (25%) in RPBE. In rev-vdW-DF2, all of them were too strong. RPBE's error is mostly that of NH₃ and two alkanes, which it binds too weakly or not at all. In rev-vdW-DF2, 7 differences between them of over 0.2 eV (0.61 on average) were 25% off, and 100% had the right sign. So rev-vdW-DF2 missed our pass mark (0.2 eV and 25%, with differences under 50% off and 85% right in sign). Trends between faces are barely tested. No measured case had a halogen, a precursor or a large ligand, or was on Mo or a compound.", "In all 26 whole reactions that were checked against tabulated enthalpies (of metal halides, carbonyls and RuO₄), all four methods put the way from the gaseous precursor to the film too far uphill, by a mean 1.6 to 1.9 eV a molecule (47% to 57% of the mean size). Their spread doesn't show this error, and how it's shared among the steps is unknown.", "That check is of clean faces. Among spectators only two values were checked, water's binding among O on Ru and CO's barrier to burning among O on Rh (with 0.44 of a layer, against the measured 0.5), and the mean absolute error was 0.18 eV (20% of the mean size) in rev-vdW-DF2, 0.33 (37%) in r²SCAN+rVV10, 0.18 (21%) in optB88-vdW and 0.27 (30%) in RPBE. These are too few for a pass.", "A lower arrangement may exist. A fragment that is no step's reactant has seldom had such a start.", "Of 161 random states and tops on covered faces, a search twice as long from another seed found one lower by over 0.1 eV for 29 (18%), by 1.12 eV at most, and only a higher one for 25. It found one for 1 of the 2 that had none.", "In 14 random cases with no spin in the narrower cells, VASP's r²SCAN+rVV10 gave the saddles' heights over their two ends within 0.008 eV of this program's on average (1.0% of their mean size), and 0.04 eV at worst."], "search": "The learned potential PET-MAD relaxed 56 starts, and then 32 changes to the lowest. The starts brought the free molecule down onto the layer or into a hole in it, or took its poses from the clean face, so a lower form may lie behind a barrier. Another learned potential relaxed the lowest again. DFT relaxed 7 of the proposed structures.", "reaction": "NiCp(NO)(g) → NiCp(NO)*", "its_energy_eV": {"covered": {"rev-vdW-DF2": -1.79, "r²SCAN+rVV10": -2.23, "optB88-vdW": -1.88, "RPBE": 0.42, "range": "2.65 eV, 168% of their mean size (0.44 eV without RPBE)", "signs": "differ, but only by RPBE's"}, "clean": {"rev-vdW-DF2": -2.77, "r²SCAN+rVV10": -3.27, "optB88-vdW": -2.86, "RPBE": -1.33}}, "rise_from_the_clean_face_eV": {"rev-vdW-DF2": 0.98, "r²SCAN+rVV10": 1.04, "optB88-vdW": 0.98, "RPBE": 1.74, "range": "0.76 eV, 64% of their mean size (0.06 eV without RPBE)", "signs": "agree"}, "entrance": "PET-MAD pressed the molecule through the layer onto the slab and lifted it off in several ways, and DFT relaxed only the highest point of the lowest one or two, with the height of its centre held and springs that keep its bonds from stretching far, which can raise it. A point whose layer then moved by over 0.8 Å is passed over, so the easiest way in may be lower. It lay 4.6 Å from the slab, and at -0.18 eV against the free molecule in rev-vdW-DF2. So no clear barrier over the gas was seen, but the potential may hide one further in.", "in_rev-vdW-DF2": {"bonded": "Ni to 2 Si; N to 1 Ni and 2 Si; O to 1 Si", "bonded_on_the_clean_face": "Ni to 1 Ni and 2 Si; N to 2 Si; O to 1 Si", "bonds_to_the_slab_Å": {"Ni1–Si(s)": [2.34, 2.35], "N12–Si(s)": [1.81, 2.04], "N12–Ni(s)": [2.12], "O13–Si(s)": [1.75]}, "own_bonds_Å": {"Ni1–C2": 2.21, "Ni1–C4": 2.14, "C2–C4": 1.41, "Ni1–C6": 2.06, "C4–C6": 1.45, "Ni1–C8": 2.13, "C6–C8": 1.44, "Ni1–C10": 2.19, "C2–C10": 1.43, "C8–C10": 1.41, "Ni1–N12": 1.95, "N12–O13": 1.45}, "bader_charge_e": -1.8, "bader_charges_e": {"Ni1": 0.26, "C2": -0.08, "C4": -0.1, "C6": -0.13, "C8": -0.09, "C10": -0.07, "N12": -1.13, "O13": -0.92}, "work_function_eV": {"the_layer_alone": 5.55, "with_it": 4.9}, "to_the_nearest_spectators_Å": ["H9–Cl(l) 2.56", "H3–Cl(l) 2.66", "O13–Cl(l) 2.83"], "structure_Å": "Ni1 0.00 0.00 1.27; C2 -1.05 -0.52 3.14; H3 -1.85 -1.24 3.22; C4 -1.20 0.85 2.83; H5 -2.13 1.39 2.67; C6 0.13 1.43 2.75; H7 0.37 2.48 2.59; C8 1.08 0.39 3.07; H9 2.15 0.49 3.11; C10 0.35 -0.80 3.28; H11 0.77 -1.78 3.46; N12 0.01 -1.67 0.27; O13 0.35 -2.80 1.11; Si(s) -0.03 1.68 -0.35; Si(s) 1.66 -0.60 -0.28; Ni(s) 0.72 -2.29 -1.64; Si(s) -1.56 -1.53 -0.61; Si(s) 1.44 -3.78 0.15; Cl(l) 3.17 2.60 2.05; Cl(l) -4.20 -0.63 2.11; Cl(l) 1.99 -4.95 1.95"}, "run_times": ["a search for a fragment's layers with the learned potential PET-MAD (106 atoms): 2,197 s on 16 vCPUs (AMD EPYC).", "anneals by molecular dynamics, and relaxations with a learned potential, and not DFT (96 atoms): 116 s on one shared H100.", "relaxations with a learned potential, and not DFT, 2 runs (96 to 109 atoms): 2 s each on one shared H100.", "rev-vdW-DF2 relaxation of a slab in our DFT code, 12 runs (96 to 109 atoms): 45 to 764 s each on 16 vCPUs (AMD EPYC, Intel Xeon).", "rev-vdW-DF2 single point on a slab in our DFT code, with a search for lower electronic states, 7 runs (96 to 109 atoms): 27 to 1,113 s each on 16 vCPUs (AMD EPYC, Intel Xeon).", "a search for a fragment's poses with the learned potential PET-MAD (103 atoms): 1,452 s on 16 vCPUs (AMD EPYC).", "a search for a fragment's poses among spectators with the learned potential PET-MAD (109 atoms): 983 s on 16 vCPUs (AMD EPYC).", "r²SCAN+rVV10 single point on a slab in our DFT code, with a search for lower electronic states, 4 runs (96 to 109 atoms): 172 to 498 s each on 16 vCPUs (AMD EPYC, Intel Xeon).", "optB88-vdW single point on a slab in our DFT code, with a search for lower electronic states, 4 runs (96 to 109 atoms): 59 to 155 s each on 16 vCPUs (AMD EPYC, Intel Xeon).", "RPBE single point on a slab in our DFT code, with a search for lower electronic states, 4 runs (96 to 109 atoms): 42 to 175 s each on 16 vCPUs (AMD EPYC, Intel Xeon).", "rev-vdW-DF2 force constants of an adsorbate by finite differences in our DFT code, 3 runs (109 atoms): 771 to 1,450 s each on 16 vCPUs (AMD EPYC, Intel Xeon).", "rev-vdW-DF2 relaxation with a molecule's height held in our DFT code, with the learned potential PET-MAD choosing the steps, 2 runs (109 atoms): 633 to 647 s each on 16 vCPUs (Intel Xeon)."]}